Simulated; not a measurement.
{"material": "amorphous Al₉₃Hf₇ oxide", "nominal_atomic_percent": {"Al": 36.69, "Hf": 2.76, "O": 60.55}, "how_its_cells_were_made": "The learned potential PET-MAD-S 1.6 cooled 6 melts of about 99 atoms (starting temperature 3100 to 3500 K) at 68 to 76 K/ps, with its pressure corrected to DFT's, to 45% of their starting temperature, and then to 300 K in a few ps. VASP, in r²SCAN+rVV10 without spin, then relaxed each glass's atoms and volume at 0 K. Springs kept the hot anions from pairing. So fast a quench leaves more disorder than a real glass has, and the composition may really crystallise or unmix.", "cell": "Number 3 of 6. One cell's values scatter about the glass's.", "atoms_in_the_cell": {"Al": 38, "Hf": 2, "O": 61}, "structure": {"method": "A learned potential's quench, last relaxed in r²SCAN+rVV10 by our DFT code.", "cubic_cell_side_angstrom": 10.282, "positions_angstrom": {"Al": [[4.99, 6.16, 1.68], [10.15, 0.42, 5.43], [0.99, 2.91, 7.47], [3.04, 0.13, 6.22], [4.41, 5.26, 4.58], [2.42, 7.14, 2.66], [9.0, 8.91, 0.15], [7.67, 6.08, 0.06], [0.03, 5.62, 8.92], [1.67, 4.06, 3.36], [10.07, 7.72, 4.44], [10.23, 5.1, 5.83], [8.98, 3.09, 3.99], [2.25, 9.64, 3.76], [8.23, 2.01, 6.8], [9.99, 0.76, 2.24], [5.78, 1.16, 2.36], [0.05, 6.37, 1.62], [8.37, 9.27, 7.33], [7.66, 5.88, 3.27], [3.9, 0.69, 9.39], [9.96, 1.21, 9.64], [7.46, 9.74, 4.68], [4.4, 2.53, 4.18], [4.99, 9.33, 3.62], [8.06, 6.25, 7.13], [4.11, 9.03, 0.95], [0.9, 3.45, 0.45], [3.65, 7.64, 7.02], [6.85, 4.23, 5.85], [6.05, 8.48, 8.85], [2.51, 6.61, 9.94], [6.62, 3.68, 1.77], [0.93, 8.76, 8.13], [5.99, 7.24, 5.79], [5.23, 5.77, 8.44], [3.86, 3.87, 0.02], [2.66, 1.34, 1.61]], "Hf": [[4.29, 2.67, 7.21], [6.87, 2.62, 9.36]], "O": [[7.76, 7.83, 6.5], [10.05, 1.91, 6.57], [2.38, 4.78, 10.13], [7.77, 9.02, 9.0], [0.25, 3.93, 4.5], [1.05, 7.08, 8.81], [8.63, 6.04, 8.71], [2.89, 10.22, 0.43], [4.0, 7.19, 0.65], [7.07, 3.26, 7.43], [4.92, 4.09, 8.85], [8.47, 5.14, 5.86], [6.33, 5.76, 7.04], [1.51, 7.29, 1.06], [9.97, 2.01, 0.94], [1.79, 3.01, 1.94], [6.36, 5.68, 4.51], [1.58, 0.31, 5.18], [4.0, 6.24, 3.11], [3.54, 2.19, 0.17], [1.32, 5.64, 2.77], [0.24, 4.54, 7.51], [0.86, 2.47, 9.17], [4.84, 9.41, 9.6], [4.97, 4.48, 1.22], [3.42, 8.72, 2.63], [5.5, 9.69, 1.86], [7.37, 4.31, 0.15], [8.99, 7.21, 0.62], [6.59, 2.0, 1.0], [7.8, 2.81, 5.22], [5.36, 1.54, 8.65], [8.12, 4.17, 2.83], [8.48, 1.55, 8.71], [7.76, 0.3, 6.31], [9.55, 1.44, 3.82], [4.21, 6.6, 5.72], [4.13, 1.5, 5.6], [2.45, 8.87, 7.25], [1.34, 8.11, 3.76], [9.22, 6.7, 3.22], [3.93, 1.29, 2.88], [3.23, 3.92, 4.11], [0.19, 6.79, 5.86], [0.09, 9.72, 9.5], [1.41, 0.37, 2.51], [3.74, 9.37, 4.93], [6.24, 6.8, 9.48], [9.2, 9.3, 4.54], [10.07, 9.46, 6.98], [6.3, 0.47, 3.91], [5.1, 3.84, 5.63], [6.3, 8.35, 4.44], [5.34, 8.27, 7.22], [3.07, 0.97, 7.82], [2.55, 3.46, 7.02], [8.89, 9.93, 1.49], [5.79, 2.92, 3.15], [3.63, 6.55, 8.43], [10.21, 4.96, 0.34], [6.76, 6.29, 1.8]]}}, "density": {"method": "The volume that VASP's r²SCAN+rVV10 gave after the learned potential's quench.", "known_error": "It was 4% from the measured density (root mean square) in 45 oxide glasses and dense films.", "g_per_cm3": 3.6}, "thermal_conductivity": {"method": "Calculated by the harmonic theory of Allen and Feldman, in r²SCAN+rVV10 without spin, by our plane-wave PAW DFT code. That relaxed the cell's atoms again at its volume, to 0.003 eV/Å, and found its force constants by perturbation theory, at 500 eV and Γ. They were interpolated to 4×4×4 wavevectors, with the long-ranged forces of the Born charges. A mode's diffusivity sums its couplings to the others by the heat flux, and we gave that sum's delta function a Gaussian's standard deviation of 1.5 meV, which is four spacings of the lower half of the modes. The modes have Bose–Einstein statistics, and the structure is frozen at every temperature. Anharmonicity, the long free paths of sound waves, any electrons' heat and a film's interfaces are left out.", "known_error": "It usually reads low, and it failed its check on films. For about 55 bulk oxide glasses at room temperature, it gave a median 0.8 of the measured value, and 0.65 to 1.1 for eight in ten. About a quarter of those were measured as diffusivities, which we multiplied by our own heat capacities. For 19 oxide and nitride films the median was 0.8 too, but that range was 0.5 to 1.6, and it predicted the changes between one laboratory's films no better than assuming none. In–Zn and In–Ga–Zn oxides read 0.45 to 0.75, and no oxide of Hf or Zr could be checked. Other temperatures are nearly unchecked, and the cold values can be much lower still, as Si₃N₄'s was at 100 K.", "at_300_k_w_per_m_k": 1.38, "along_x_y_and_z_at_300_k_w_per_m_k": [1.35, 1.39, 1.4], "by_temperature_w_per_m_k": {"100 K": 0.488, "150 K": 0.801, "200 K": 1.05, "250 K": 1.24, "300 K": 1.38, "400 K": 1.56, "500 K": 1.66, "600 K": 1.72}}, "dielectric_response": {"method": "Perturbation theory in r²SCAN+rVV10 by our DFT code, on a shifted 2×2×2 mesh, with the ions' part from the harmonic modes at Γ. One soft mode can dominate that part in a cell.", "known_error": "These weren't themselves checked against measurements. In 356 oxide cells both constants were a median 2% above those of a method in VASP, whose static constant erred by about 25% against measured oxides. That one was 1.6 to 1.8 times too high for five of nine films with much La or Zr, and only 0.4 to 0.6 of the four highest measured constants, those of Nb₂O₅, SrTa₂O₆, LaLuO₃ and a bismuth borate.", "electronic_dielectric_constant": 2.91, "static_dielectric_constant": 8.01, "mean_born_charges_e": {"Al": 2.78, "Hf": 4.33, "O": -1.87}}, "run_times": ["r²SCAN+rVV10 relaxation, perturbation theory with a field and Allen–Feldman sums in our DFT code (101 atoms): 358 s on 16 vCPUs (AMD EPYC)."]}